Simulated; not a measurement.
{"formula": "Ba4CuAg3", "space_group": "Pmm2", "property": "relaxed structure and formation energy", "method": {"name": "r²SCAN", "program": "dft", "known_error": "On alloys and other crystals with few anions or none in our tests, it missed measured formation enthalpies by 0.05 eV per atom and volumes by 1.5% on average. Its competing phases and elements may have used any of our builds. Put on one zero, their energies agreed within 0.13 meV per atom in nine of ten, but about one magnetic run in fifty ended in another state."}, "notes": ["A learned potential took the relaxation's first steps, and DFT finished it. No distortion of lower symmetry was looked for, except any that an order of spins or orbitals brings, so the crystal may be unstable against one.", "The hull is built from a list of measured and predicted phases of these elements, in the same method. Most of those were relaxed by a learned potential and then loosely by DFT, which in a few left the potential's cell as it was.", "In our tests the cohesive energies of 22 transition metals missed by 0.4 eV per atom on average, and a compound carries its elements' errors in proportion.", "The states at the Fermi level are averaged over about 0.1 eV.", "A label such as Ba1 counts that element's sites, in the structure's order.", "The formation energy is relative to bcc Ba, fcc Cu and fcc Ag.", "Our list of phases has no other structure of this formula, so none was compared."], "values": {"formation_energy_eV_per_atom": -0.181, "energy_above_hull_meV_per_atom": 29, "cohesive_energy_eV_per_atom": 2.76, "band_gap_eV": 0.0, "states_at_fermi_level_per_eV_per_atom": 0.75, "unenhanced_sommerfeld_coefficient_mJ_per_K2_per_mol_of_atoms": 1.77, "density_g_per_cm3": 5.47, "volume_Å3_per_atom": 35.51, "magnetic_order": "none", "dimensions_of_bonding": 3, "is_polar": true, "nearest_neighbours_Å": {"Cu–Ag": 2.81, "Ag–Ag": 2.94, "Ba–Cu": 3.33, "Ba–Ag": 3.36}, "neighbours": {"Ba1": "6 Ag (2 at 3.49 and 4 at 3.50 Å), 1 Cu at 3.78 Å and 6 Ba (2 at 4.28 and 4 at 4.36 Å)", "Ba2": "7 Ag (2 at 3.48, 4 at 3.49 and 1 at 3.82 Å) and 6 Ba (2 at 4.28 and 4 at 4.42 Å)", "Ba3": "2 Cu at 3.33 Å, 5 Ag (4 at 3.50 and 1 at 3.79 Å) and 6 Ba (2 at 4.15 and 4 at 4.42 Å)", "Ba4": "3 Ag (2 at 3.36 and 1 at 3.71 Å), 4 Cu at 3.52 Å and 6 Ba (2 at 4.15 and 4 at 4.36 Å)", "Cu": "2 Ag at 2.81 Å (120° apart) and 7 Ba (2 at 3.33, 4 at 3.52 and 1 at 3.78 Å)", "Ag1": "2 Cu at 2.81 Å (120° apart) and 7 Ba (2 at 3.36, 4 at 3.50 and 1 at 3.82 Å)", "Ag2 and Ag3": "2 Ag at 2.94 Å (111° apart) and 7 Ba at 3.48 to 3.79 Å"}, "lowest_mixture_of_other_formulas": [{"formula": "BaAg", "space_group": "Pnma", "share_of_atoms": 0.75, "formation_energy_eV_per_atom": -0.267, "structure_is_from": "the Materials Project"}, {"formula": "BaCu", "space_group": "P6_3/mmc", "share_of_atoms": 0.25, "formation_energy_eV_per_atom": -0.039, "structure_is_from": "the Materials Project"}], "energy_above_that_mixture_meV_per_atom": 29}, "structure": {"cell": {"a": 4.672, "b": 4.855, "c": 12.524}, "sites": [["Ba", "1a", 0, 0, 0], ["Ba", "1b", 0, 0.5, 0.2812], ["Ba", "1c", 0.5, 0, 0.5096], ["Ba", "1d", 0.5, 0.5, 0.7787], ["Cu", "1a", 0, 0, 0.6986], ["Ag", "1b", 0, 0.5, 0.5861], ["Ag", "1c", 0.5, 0, 0.2072], ["Ag", "1d", 0.5, 0.5, 0.075]], "relaxed_in": "r²SCAN", "before_relaxation": {"source": "a calculated one from the Alexandria database", "space_group": "Pmm2", "cell": {"a": 4.723, "b": 4.87, "c": 12.698}, "sites": [["Ba", "1a", 0, 0, 0], ["Ba", "1b", 0, 0.5, 0.2819], ["Ba", "1c", 0.5, 0, 0.5088], ["Ba", "1d", 0.5, 0.5, 0.7792], ["Cu", "1a", 0, 0, 0.701], ["Ag", "1b", 0, 0.5, 0.5841], ["Ag", "1c", 0.5, 0, 0.2095], ["Ag", "1d", 0.5, 0.5, 0.0736]]}}, "notes_on_the_results": {"notes": ["The relaxed crystal is itself among the listed phases, one from Alexandria.", "No lower state came from starting with parallel or opposed spins."]}, "run_times": {"relaxation_and_ground_state": ["The learned potential PET-MAD, first guess at the structure, which DFT may not use (8 atoms): 15 s on 4 vCPUs (AMD EPYC).", "r²SCAN single point, 10 runs (8 atoms): from 16 s (120 k-points, light settings) to 69 s (32 k-points, spin-polarised) on 4 vCPUs (AMD EPYC), summing to 6.5 min.", "r²SCAN relaxation, 3 runs (8 atoms): from 14 s (128 k-points, 4 steps) to 28 s (336 k-points, 5 steps) on 16 vCPUs (AMD EPYC), summing to 57 s.", "r²SCAN single point with band energies (8 atoms, 168 k-points, bands at 158 k-points): 18 s on 16 vCPUs (AMD EPYC).", "Together these used 47 vCPU-minutes."]}}